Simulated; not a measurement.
{"formula": "La2Rh2Cu", "space_group": "C2/c", "property": "plasma frequency and Fermi velocity", "method": {"name": "r²SCAN", "program": "The DFT code and BoltzTraP2 26.3.1", "known_error": "In our tests on 28 metals, its plasma frequencies missed the measured ones by 13% in the median and were mostly too high, most of all in the magnets Fe and FeSn, at 1.7 and 2.6 times the measured."}, "notes": ["BoltzTraP2 interpolated the bands from 2100 irreducible k-points. The sums over the Fermi surface are at 300 K, without spin–orbit coupling. The plasma frequency is Drude's, unscreened. All electrons are taken to have one mean free path λ, which isn't calculated. Correlations that make electrons heavier are left out."], "structure": {"cell": {"a": 10.04, "b": 5.451, "c": 8.152, "beta": 107.43}, "sites": [["La", "8f", 0.1471, 0.1503, 0.1502], ["Rh", "8f", 0.1293, 0.3608, 0.519], ["Cu", "4e", 0, 0.6414, 0.25]], "relaxed_in": "r²SCAN", "starting_structure": "a calculated one from the Alexandria database"}, "values": {"plasma_frequency_eV": 2.87, "rms_fermi_velocity_1e5_m_per_s": 3.38, "resistivity_times_mean_free_path_1e-16_ohm_m2": 21.9, "lowest_plasma_frequency_eV": 2.69, "highest_plasma_frequency_eV": 3.1, "resistivity_times_mean_free_path_along_best_axis_1e-16_ohm_m2": 20.3, "resistivity_times_mean_free_path_along_worst_axis_1e-16_ohm_m2": 23.8}, "ground_state": {"method": "r²SCAN", "program": "dft", "energy_above_hull_meV_per_atom": 64, "magnetic_order": "none"}, "notes_on_the_results": {"notes": ["The plasma frequency is 3.10 eV at 6° from the normal to the bc plane, 2.79 along b and 2.69 at 6° from c, with a root mean square of 2.87. On their own k-mesh, these sums have 0.59 states per eV and atom at the Fermi level.", "The resistivity times λ is 20.3 × 10⁻¹⁶ Ω m² at 7° from the normal to the bc plane, 22.0 along b and 23.8 at 7° from c, with a harmonic mean of 21.9."]}, "run_times": {"this_property": ["r²SCAN single point with band energies, 8 runs (10 atoms, 200 k-points): from 9 s (bands at 115 k-points) to 60 s (bands at 746 k-points) on 16 vCPUs, summing to 4.6 min.", "BoltzTraP2, band interpolation and Boltzmann transport, 4 runs (10 atoms, 6 bands): from 2 s (115 irreducible k-points) to 18 s (2,100 irreducible k-points) on 4 vCPUs (AMD EPYC), summing to 26 s.", "Together these used 75 vCPU-minutes."]}}